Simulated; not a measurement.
{"film": "amorphous In–Ga–Zn oxide (In:Ga:Zn = 1:3:2)", "defect": "an added water molecule", "series": "Water molecules in amorphous In–Ga–Zn oxide (In:Ga:Zn = 1:3:2), from site to site", "method": "Plane-wave PAW DFT in our DFT code, at the one k-point (¼, ¼, ¼) and at the film's own fixed lattice. r²SCAN found the structures, with the middle of a smooth cutoff at 330 eV in the searches and then at 540 eV. HSE06, DD-PBE0 and HISS are single points at those structures, at 510 eV. DD-PBE0 has 1/ε∞ = 0.294 of exact exchange, by the film's calculated ε∞, and HISS is a double range-separated hybrid. An even number of electrons was relaxed without spin, and then tested for a lower magnetic state in r²SCAN, but not in the hybrids. \"HSE06, relaxed\" is no single point, but has each structure converged again in HSE06. At each charge DFT relaxed starting structures about the site. Where a first round of those gave a form of the wanted sort, with an even number of electrons, a learned potential proposed more. The lowest form of that sort was taken, which needn't be the lowest in the cell. Where hops were searched, it then settled, step by step, into any lower minimum that it reaches with its charge kept, either over less than 0.2 eV or, if that minimum is no hop away, by a way no higher than its lowest hop. The film wasn't annealed about it. Only the neutral molecule was searched, whole or split into two hydroxyls. For those, each H in turn was also tried on every O within 6 Å of the chosen one, so they needn't be neighbours. The first starts lay within about 3.5 Å of the chosen O, and were followed wherever they relaxed to. No dispersion correction was added, which would lower a molecule's energy in the film. Its turning and rattling are treated as harmonic vibrations, which is crude in a wide void. A formation energy counts from the free molecule at rest. The edges are from a 2×2×2 mesh through Γ. Electrons that spread over more than a quarter of the atoms are the band's, and give no value. Atoms' charges and spins, lengths and harmonic wavenumbers are r²SCAN's, the last with all but the defect's own atoms held. A free energy adds the ideal gases, those atoms' modes and an O₂'s spin states, less the chosen O's three modes for each O of the film that those atoms include or replace, and no other change in the film's vibrations or edges. To see whether the glass itself had relaxed, each of r²SCAN's forms was undone and relaxed, which can miss a gain. A form one hop away wasn't, and may include one. It's the end of a hop that was recorded, and others may end lower. In, Ga and Zn count as bonded to O, F or N within 2.65, 2.35 and 2.5 Å, and to Cl within 0.35 more. Two anions are bonded within 2.1 Å, or 2.3 with Cl. A metal's count of O leaves out an added O₂. Its bond to O is broken or made if it passes that length by 0.15 Å on both sides. Coordinates are in Å from the middle of the defect's anions, or from the O that has most of a lone hole, as are a form's distances to the chosen site and to other forms. The film's change leaves out any atom that is added or taken out, with its bonds.", "film's_making": "The film is modelled by 8 cubic, periodic and stoichiometric cells of 168 atoms, with no surface and no hydrogen of their own. A learned potential cooled each from a melt, at 10 K/ps from 1,900 to 700 K, at no pressure. r²SCAN relaxed the cells to zero pressure, though a cube keeps a shear stress of about 1 GPa, and aged them: it put a vacancy (neutral, and +2) or a proton at each O, or a hydride beside each metal atom, relaxed, undid that and relaxed again, and kept any form that was over 0.04 eV lower with no O–O or metal–metal bond. A wider search can still find lower ones. A sputtered or ALD film isn't made so, and its structure may differ.", "known_errors": "At 30 sites of ten such defects in three compositions, r²SCAN's search was repeated with up to twice the starts and other random shakes. Of their 55 forms, 51 kept their energy within 0.05 eV. The other four differed by 0.3 to 0.5 eV (20 to 35% of r²SCAN's mean gap), two each way, so a search can miss a lower form. In cells four times as large, relaxed again in r²SCAN at the lower cutoff and with no new search, 55 formation energies moved by 0.13 eV, and 39 levels by 0.12 (root mean squares; both about 9% of that gap). Those of charged added O, of two holes and of two trapped electrons moved by up to 0.5. At the same structures, 16 r²SCAN levels differed in VASP by 0.04 eV, and 47 formation energies by 0.08 (root mean squares; 3 and 6% of that gap).", "lab_check": "No energy or level of this defect in an amorphous film was compared with a measurement, so those and their trends with composition are unchecked. In crystals, the enthalpies of making Zn(OH)₂, GaOOH and In(OH)₃ from their metals' oxides and water vapour were compared with measured ones, at 298 K and with r²SCAN's harmonic modes. HSE06's were 20% off (0.14 eV for each H₂O; a root mean square), within our bar of 0.2 eV, DD-PBE0's 19%, HISS's 18% and r²SCAN's 6%. HSE06's changes between metals were off by 97% of the measured changes (0.2 eV), which misses our bar of 50%, mostly as it binds GaOOH's water too weakly. The other hybrids' were about as far off, and r²SCAN's by 25%.", "cell": {"atoms": "In12 Ga36 Zn24 O96", "side_Å": 12.84, "film's_density_g/cm³": 5.48}, "site": "cell 8, site 149, an O that was chosen beside its cell's widest void", "cell's_gap_eV": {"r²SCAN": 1.59, "HSE06": 2.72, "DD-PBE0": 3.86, "HISS": 3.68, "HSE06, relaxed": 2.79}, "charges": [{"charge": "0", "starting_structures": "172", "it_is": "two hydroxyls", "its_anions": [{"atom": "O", "its_metals_(and_how_many_O_each_has)": "Ga at 1.91 Å (5 O), Zn at 2.05 Å (5 O)", "Bader_charge_e": -1.27}, {"atom": "O", "its_metals_(and_how_many_O_each_has)": "Zn at 2.03 Å (4 O), Zn at 2.06 Å (4 O), In at 2.17 Å (5 O)", "Bader_charge_e": -1.28}], "hydrogen": [{"nearest_O_Å": 0.979, "next_O_Å": 1.93, "between_those_O_Å": 2.85, "nearest_O's_metals": "Zn at 2.03 Å (4 O), Zn at 2.06 Å (4 O), In at 2.17 Å (5 O)", "other_H_Å": 8.152, "Bader_charge_e": 0.6}, {"nearest_O_Å": 0.973, "next_O_Å": 1.93, "between_those_O_Å": 2.81, "nearest_O's_metals": "Ga at 1.91 Å (5 O), Zn at 2.05 Å (5 O)", "other_H_Å": 8.152, "Bader_charge_e": 0.58}], "from_the_chosen_site_Å": 2.05, "film's_change": {"furthest_move": "O by 1.17 Å", "move_over_0.5_Å": "4 O, 2 Zn and 2 Ga", "bonds_broken": "1 Ga–O and 2 Zn–O", "bonds_made": "2 Ga–O and 3 Zn–O"}, "atoms_within_3.5_Å_xyz": "O 0.18 -1.44 -0.38; Ga -0.38 1.55 0.73; O -1.94 0.66 0.45; O 0.91 0.76 1.78; O 0.46 2.15 -0.82; Ga 1.35 0.85 -1.81; Ga -0.59 -1.56 -2.01; O 2.65 0.19 -0.67; O 0.04 -0.02 -2.81; Ga 2.60 0.54 1.12; Ga -2.81 -0.91 0.02; Ga 0.87 -2.91 0.42; O -2.40 -1.59 -1.65", "its_own_atoms'_wavenumbers_cm⁻¹": [3560, 3468, 1090, 976, 947, 737, 522, 446, 385, 328, 327, 248], "formation_energy_eV": {"r²SCAN": -1.5, "HSE06": -1.17, "DD-PBE0": -1.25, "HISS": -1.4, "HSE06, relaxed": -1.18}, "to_add_for_a_free_energy_eV": {"against": "0.01 bar of H₂O"}, "lowest_form_of_the_other_sort": {"it_is": "a whole molecule", "its_anions": [{"atom": "O", "its_metals_(and_how_many_O_each_has)": "Ga at 2.16 Å (5 O)", "Bader_charge_e": -1.25}], "hydrogen": [{"nearest_O_Å": 0.983, "next_O_Å": 1.84, "between_those_O_Å": 2.78, "nearest_O's_metals": "Ga at 2.16 Å (5 O)", "other_H_Å": 1.555, "Bader_charge_e": 0.62}, {"nearest_O_Å": 0.976, "next_O_Å": 1.93, "between_those_O_Å": 2.85, "nearest_O's_metals": "Ga at 2.16 Å (5 O)", "other_H_Å": 1.555, "Bader_charge_e": 0.61}], "from_the_chosen_site_Å": 2.5, "film's_change": {"furthest_move": "O by 0.37 Å"}, "atoms_within_3.5_Å_xyz": "O 0.00 0.00 0.00; H -0.01 -0.94 -0.26; H 0.95 0.24 0.06; Ga -1.26 1.09 -1.38; O -0.50 -0.08 -2.61; O -2.41 1.14 0.12; O -0.07 2.50 -1.22; O 2.60 0.55 0.79; O -0.07 -2.85 0.01; O 0.49 -1.10 2.59; O 2.32 -1.42 -1.22; Ga -0.52 -2.41 1.77; Zn 1.36 -0.66 -2.76; Ga 1.96 0.00 2.47; O -2.11 -1.39 2.00; Zn -1.11 -0.11 3.09; O -2.61 -1.78 -1.22; In -3.35 -0.69 0.35; Ga 1.74 -2.96 -0.37", "its_own_atoms'_wavenumbers_cm⁻¹": [3516, 3377, 1641, 812, 764, 566, 340, 253, 194], "formation_energy_eV": {"r²SCAN": -0.17, "HSE06": 0.16, "DD-PBE0": 0.13, "HISS": 0.09, "HSE06, relaxed": 0.16}, "to_add_for_a_free_energy_eV": {"against": "0.01 bar of H₂O", "100 °C": 0.86}}}], "two_hydroxyls_over_the_whole_molecule_eV": {"r²SCAN": -1.33, "HSE06": -1.33, "DD-PBE0": -1.38, "HISS": -1.5, "HSE06, relaxed": -1.34}, "notes": ["At charge 0, the film doesn't go back once the defect is undone, but in r²SCAN stays 0.20 eV over where it began."], "note_on_the_runs": "A run of rough relaxations has up to four, with the time of all and the steps of the longest.", "run_times": ["rough r²SCAN relaxations of a search, in our DFT code, 47 runs (168 to 171 atoms): 101 to 1,986 s each on 4 vCPUs (AMD EPYC, Intel Xeon).", "relaxations with a learned potential, and not DFT (171 atoms): 5 s on one shared H100.", "r²SCAN relaxation and single point, in our DFT code, 4 runs (168 to 171 atoms): 303 to 591 s each on 8 vCPUs (AMD EPYC, Intel Xeon).", "single points in HSE06, DD-PBE0, HISS, with the search for lower states, in our DFT code, 2 runs (171 atoms): 42 to 60 s each on one H100.", "HSE06 relaxation and single point, in our DFT code, 2 runs (171 atoms): 29 to 69 s each on one H100.", "r²SCAN force constants by finite differences, in our DFT code, 3 runs (168 to 171 atoms): 357 to 1,430 s each on 8 vCPUs (AMD EPYC, Intel Xeon).", "the molecule H₂O in each method, with its modes, in our DFT code (3 atoms): 141 s on 8 vCPUs (AMD EPYC).", "rough r²SCAN relaxations of a search, in our DFT code (168 atoms): 57 s on 8 vCPUs (Intel Xeon).", "single points in HSE06, DD-PBE0, HISS, with the search for lower states, in our DFT code (168 atoms): 42 s on one H200.", "HSE06 relaxation and single point, in our DFT code (168 atoms): 28 s on one H200.", "single points in r²SCAN, HSE06, DD-PBE0, HISS, with the search for lower states, in our DFT code (168 atoms): 141 s on one H200.", "single points in HSE06, with the search for lower states, in our DFT code (168 atoms): 35 s on one H200."]}